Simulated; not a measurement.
{"subject": "A step of wet etching: the Si–Sb bond of SiH₂(OH)–SbH₂, attacked in water by H₂O₂ with NH₃, as an oxidant, with 3 further water molecules", "context": "The cluster is a free molecule that stands for one site of antimony-doped silicon, with no lattice to hold it. The etchant is met in the SC-1 clean. Clusters and etchants are crossed systematically, so this needn't be a workable etch, and one step's rate isn't a film's etch rate.", "cluster_smiles": "O[SiH2:1][SbH2:2]", "etchant_smiles": "[OH:3][OH:4].N", "numbered_atoms": "1 is the centre, 2 leaves it, and 3 or an atom like it attacks, and parts from 4. Protons on N, O, S and halogens are free to move, so the names are of the starting forms.", "total_charge": 0, "method": {"search": "A learned potential (OrbMol-v2), with a correction for the solvent that we fitted to DFT, searched at random for the complexes, intermediates and saddles, with protons passing directly or by way of the other molecules. It kept only paths on which the named etchant breaks the named bond, though a water may bind the centre too, and which leave the cluster's other bonds whole. So an attack by another of the molecules, on another bond or on a capping group may be faster. Most of that search ran on a quicker network that we taught to copy the potential, which then refined the lowest. A further search sought only a 1,2-shift, in which the oxidant's O binds one end of the bond, and the other end moves on to it as the oxidant splits. All structures are closed shells, so no path by way of radicals, or of the solid's own electrons and holes, was searched.", "structures_and_vibrations": "B3LYP-D4 in PySCF, in a C-PCM continuum of water with SMD's radii (but at least 2 Å for metals), then converged the lowest candidates, followed each saddle downhill to both its ends by relaxations in short steps, and gave the vibrations, by differences of its forces. Its basis is def2-SVP on H to F, and def2-TZVP on heavier atoms without the main groups' f functions, with diffuse functions on N, chalcogens and halogens. Every structure, vibration and energy here is from DFT or beyond. ", "energies": "Final energies are single points by PySCF, in the def2-TZVPD basis with density fitting, in SMD's continuum of water at 25 °C, with SMD18's radii for Br and I and at least 2 Å for each metal. Elements past Kr have def2's scalar-relativistic core potentials, and there is no other relativity, no spin–orbit coupling and no counterpoise correction. The second continuum is C-PCM, with 1.2 times the van der Waals radii (1.32 Å for H, and at least 2.4 Å for metals) and no surface tensions. The values in a vacuum are on the same structures. There most ions with two or more negative charges don't bind their last electrons, which only the basis holds in. CCSD(T) is a composite estimate of its basis limit in a vacuum, with ωB97M-V's solvation energy added: Hartree–Fock in quadruple zeta, MP2's correlation extrapolated from triple and quadruple zeta (both by PySCF), and Psi4's DLPNO-CCSD(T) less its local MP2 in triple zeta, with its normal cut-offs, but for a tight one on pairs and looser ones on triples. The bases are jun-cc-pV(n+d)Z for H, B to F and Al to Cl, cc-pwCVnZ for the d block, and aug-cc-pwCVnZ less its highest diffuse shell for the heavier p block, with core potentials from Cu on. The d block's outer cores and the heavier p block's d shells are correlated, and other cores are frozen. On 14 small reactions of ours, the local approximation was 0.014 eV (0.6% of their mean size) from canonical CCSD(T) on average, and at most 0.04 eV (3%), and bound every complex a little too weakly.", "charges_and_bond_orders": "Charges, Wiberg's bond orders (both in intrinsic atomic orbitals) and frontier levels are ωB97M-V's in SMD. Atoms are numbered by their lines in that point's own structure, and angles are in degrees.", "free_energies": "A free energy adds to each method's energy the zero-point and thermal terms of a rigid rotor and harmonic oscillator, with Grimme's free-rotor entropy for soft modes, at 1 mol/L. Each state is the lowest arrangement that was found for it, with no symmetry number or entropy of conformers, so values are for one bond. Changes of conformer and of hydrogen bonds, the moves of protons away from an intermediate's centre or within the reactants' and products' complexes, and a metal's uptake of water are all taken to be fast.", "barriers_and_rates": "The barrier is the largest rise in free energy along the path, from the separate reactants, their complex, or any intermediate that is reached before that rise's top. B3LYP-D4, with estimated thermal terms, judges which minima off the path are so reached. But where such a minimum seemed deep enough to raise the barrier, and its way in lay within about 30 kJ/mol of that top, ωB97M-V at 25 °C settles it for all methods. Every method's barrier is along the path that is lowest by ωB97M-V, which needn't be its own lowest. Rates are Eyring's, with no tunnelling or recrossing. The continuum is that of pure water at 25 °C at every temperature, which is a rough stand-in for a hot or concentrated bath, and its own entropy is counted in the energy. Bringing molecules together costs a gas's entropy here, so a barrier from the separate reactants probably grows too fast with temperature, by roughly 15 kJ/mol in 100 K, and these rates give no reliable activation energy."}, "known_errors": "These calculations missed their check against measurements, in every method. On 31 measured rates of molecules in water, ωB97M-V's barriers are 13 kJ/mol (17%) off on average, which is over a hundredfold in rate. It orders 49 of 53 clearly different pairs of molecules' rates rightly, but its differences are about as far off as the measured ones are large. Against 19 etch rates of Si, Ge and their compounds, each taken as one site's barrier, it's 27 kJ/mol (30%) off, and orders only 16 of 21 clear pairs rightly, so it doesn't predict selectivities. Its 22 activation energies are 30 kJ/mol (51%) too low on average. No molecule tested an oxidation, fluoride's attack on Si, or any bond of Si or Ge but Si–O, and nothing tested HfO₂, ZrO₂, a low-k film or any III–V compound but AlN. In our oxidations by peroxides, ωB97M-V is on average 14 kJ/mol (about 12% of the barrier) above CCSD(T) at 100 highest saddles whose O–O is over 1.7 Å, by up to 49, but on average level with it at 292 shorter ones. So a barrier with a long O–O is probably too high, and its choice between two mechanisms with unlike O–O lengths is unreliable. The products' complex is the lowest oxidised form that was found, which may lie further steps beyond the last saddle. In our own tests, three new searches in place of the one, with an earlier and less thorough way of following them up, moved 102 barriers by 4 kJ/mol (6%) on average, 13 of them by over 10, and by at most 26. Converging and vibrating the structures again in a triple-zeta basis on every atom moved 21 smaller cases' barriers by 1.2 kJ/mol (1.4%) on average, and by at most 4. The forces leave out the grid's response. Adding it, on a finer grid, moved 34 structures' free energies by 0.3 kJ/mol on average (0.4% of a typical barrier), and by at most 3.", "separate_reactants": {"about": "The zero of every level is the cluster alone at 1 mol/L, and the etchant together with its waters at 1 mol/L, each in the continuum. That leaves out the coming together of NH₃ and H₂O₂ from a dilute bath, whose free energy is +3 kJ/mol by ωB97M-V at 1 mol/L, from three waters round each.", "cluster": {"centre": "Si2", "centre's_charge": 0.86, "centre's_neighbours": [{"atoms": "Si2–Sb3", "group": "SbH₂, which leaves", "length_ang": 2.596, "bond_order": 0.99, "charge": 0.19}, {"atoms": "Si2–O1", "group": "OH", "length_ang": 1.67, "bond_order": 0.74, "charge": -0.91, "hydrogen_bonds_accepted": 0, "angle_from_the_leaving_atom": 115}, {"atoms": "Si2–H5", "group": "H", "length_ang": 1.489, "bond_order": 0.9, "charge": -0.18, "angle_from_the_leaving_atom": 109}, {"atoms": "Si2–H6", "group": "H", "length_ang": 1.483, "bond_order": 0.92, "charge": -0.16, "angle_from_the_leaving_atom": 111}], "highest_filled_eV": -8.729, "lowest_empty_eV": 1.001}, "etchant_with_its_waters": {"molecules": "H₂O₂ + NH₃ + 3 H₂O", "highest_filled_eV": -10.094}}, "mechanism": "oxidation in several steps", "lowest_path_found": [{"point": "the reactants' complex", "molecules": "SbSiH₄O⁻ + H₂O₂ + NH₄⁺ + 3 H₂O", "free_energy_at_25_C_kJ_per_mol": {"ωB97M-V": 23.1, "PBE0-D3(BJ)": 14.8, "r²SCAN-D4": 12.8, "LC-ωPBE-D3(BJ)": 19.1, "ωB97M-V in C-PCM": 29.4}, "energy_without_thermal_terms_by_ωB97M-V_kJ_per_mol": -41.6, "centre": "Si2", "centre's_charge": 0.88, "centre's_neighbours": [{"atoms": "Si2–Sb3", "group": "SbH₂, which leaves", "length_ang": 2.617, "bond_order": 0.94, "charge": 0.1}, {"atoms": "Si2–O1", "group": "O", "length_ang": 1.618, "bond_order": 0.88, "charge": -1.02, "hydrogen_bonds_accepted": 3, "angle_from_the_leaving_atom": 109}, {"atoms": "Si2–H11", "group": "H", "length_ang": 1.496, "bond_order": 0.88, "charge": -0.2, "angle_from_the_leaving_atom": 107}, {"atoms": "Si2–H12", "group": "H", "length_ang": 1.495, "bond_order": 0.88, "charge": -0.2, "angle_from_the_leaving_atom": 110}]}, {"point": "saddle 1", "what": "Between the two ends of its descents, Si2–O5 forms.", "unstable_mode_per_cm": "108i", "that_mode_mostly_changes": ["Si2–O5"], "free_energy_at_25_C_kJ_per_mol": {"ωB97M-V": 48.4, "PBE0-D3(BJ)": 52.3, "r²SCAN-D4": 42.1, "LC-ωPBE-D3(BJ)": 50.5, "ωB97M-V in C-PCM": 58.6}, "energy_without_thermal_terms_by_ωB97M-V_kJ_per_mol": -15.7, "centre": "Si2", "centre's_charge": 0.88, "centre's_neighbours": [{"atoms": "Si2–Sb3", "group": "SbH₂, which leaves", "length_ang": 2.619, "bond_order": 0.92, "charge": 0.12}, {"atoms": "Si2–O1", "group": "OH", "length_ang": 1.68, "bond_order": 0.73, "charge": -0.92, "hydrogen_bonds_accepted": 0, "angle_from_the_leaving_atom": 122}, {"atoms": "Si2–O5", "group": "O(O)", "length_ang": 2.295, "bond_order": 0.2, "charge": -0.54, "hydrogen_bonds_accepted": 3, "angle_from_the_leaving_atom": 79}, {"atoms": "Si2–H11", "group": "H", "length_ang": 1.486, "bond_order": 0.88, "charge": -0.2, "angle_from_the_leaving_atom": 116}, {"atoms": "Si2–H12", "group": "H", "length_ang": 1.51, "bond_order": 0.84, "charge": -0.23, "angle_from_the_leaving_atom": 98}]}, {"point": "intermediate 1", "what": "an adduct", "molecules": "SbSiH₆O₃⁻ + NH₄⁺ + 3 H₂O", "free_energy_at_25_C_kJ_per_mol": {"ωB97M-V": 29.8, "PBE0-D3(BJ)": 29.9, "r²SCAN-D4": 24.4, "LC-ωPBE-D3(BJ)": 36.0, "ωB97M-V in C-PCM": 25.4}, "energy_without_thermal_terms_by_ωB97M-V_kJ_per_mol": -39.1, "centre": "Si2", "centre's_charge": 1.07, "centre's_neighbours": [{"atoms": "Si2–Sb3", "group": "SbH₂, which leaves", "length_ang": 2.841, "bond_order": 0.66, "charge": -0.19}, {"atoms": "Si2–O1", "group": "OH", "length_ang": 1.711, "bond_order": 0.65, "charge": -0.86, "hydrogen_bonds_accepted": 2, "angle_from_the_leaving_atom": 92}, {"atoms": "Si2–O5", "group": "O(O)", "length_ang": 1.8, "bond_order": 0.5, "charge": -0.55, "hydrogen_bonds_accepted": 1, "angle_from_the_leaving_atom": 173}, {"atoms": "Si2–H11", "group": "H", "length_ang": 1.489, "bond_order": 0.84, "charge": -0.2, "angle_from_the_leaving_atom": 87}, {"atoms": "Si2–H12", "group": "H", "length_ang": 1.485, "bond_order": 0.86, "charge": -0.2, "angle_from_the_leaving_atom": 89}]}, {"point": "saddle 2", "what": "Between the two ends of its descents, Si2–Sb3 breaks.", "unstable_mode_per_cm": "49i", "that_mode_mostly_changes": ["Si2–Sb3"], "free_energy_at_25_C_kJ_per_mol": {"ωB97M-V": 22.5, "PBE0-D3(BJ)": 32.2, "r²SCAN-D4": 28.1, "LC-ωPBE-D3(BJ)": 34.4, "ωB97M-V in C-PCM": 18.8}, "energy_without_thermal_terms_by_ωB97M-V_kJ_per_mol": -36.0, "note": "By ωB97M-V, with the thermal terms, it lies under a neighbouring minimum, and so is no barrier from that side.", "centre": "Si2", "centre's_charge": 1.31, "centre's_neighbours": [{"atoms": "Si2–Sb3", "group": "SbH₂, which leaves", "length_ang": 3.711, "bond_order": 0.13, "charge": -0.54}, {"atoms": "Si2–O1", "group": "OH", "length_ang": 1.66, "bond_order": 0.71, "charge": -0.9, "hydrogen_bonds_accepted": 2, "angle_from_the_leaving_atom": 72}, {"atoms": "Si2–O5", "group": "O(O)", "length_ang": 1.7, "bond_order": 0.66, "charge": -0.54, "hydrogen_bonds_accepted": 1, "angle_from_the_leaving_atom": 172}, {"atoms": "Si2–H11", "group": "H", "length_ang": 1.472, "bond_order": 0.88, "charge": -0.18, "angle_from_the_leaving_atom": 77}, {"atoms": "Si2–H12", "group": "H", "length_ang": 1.472, "bond_order": 0.89, "charge": -0.18, "angle_from_the_leaving_atom": 80}]}, {"point": "intermediate 2", "what": "an intermediate with the bond broken and a new group on the centre", "molecules": "SiH₄O₃ + SbH₂⁻ + NH₄⁺ + 3 H₂O", "free_energy_at_25_C_kJ_per_mol": {"ωB97M-V": 11.6, "PBE0-D3(BJ)": 19.0, "r²SCAN-D4": 17.0, "LC-ωPBE-D3(BJ)": 20.6, "ωB97M-V in C-PCM": 3.8}, "energy_without_thermal_terms_by_ωB97M-V_kJ_per_mol": -44.9, "centre": "Si2", "centre's_charge": 1.37, "centre's_neighbours": [{"atoms": "Si2–Sb3", "group": "SbH₂, which leaves", "length_ang": 4.213, "bond_order": 0, "charge": -0.59}, {"atoms": "Si2–O1", "group": "OH", "length_ang": 1.643, "bond_order": 0.79, "charge": -0.91, "hydrogen_bonds_accepted": 0, "angle_from_the_leaving_atom": 157}, {"atoms": "Si2–O5", "group": "O(O)", "length_ang": 1.686, "bond_order": 0.67, "charge": -0.55, "hydrogen_bonds_accepted": 1, "angle_from_the_leaving_atom": 76}, {"atoms": "Si2–H11", "group": "H", "length_ang": 1.471, "bond_order": 0.9, "charge": -0.17, "angle_from_the_leaving_atom": 50}, {"atoms": "Si2–H12", "group": "H", "length_ang": 1.474, "bond_order": 0.88, "charge": -0.2, "angle_from_the_leaving_atom": 86}]}, {"point": "saddle 3", "what": "Between the two ends of its descents, Sb3–O5 forms, O4–O5 breaks and H10 moves from O1 to O4.", "unstable_mode_per_cm": "132i", "that_mode_mostly_changes": ["O4–H10"], "free_energy_at_25_C_kJ_per_mol": {"ωB97M-V": 30.3, "PBE0-D3(BJ)": 36.5, "r²SCAN-D4": 27.9, "LC-ωPBE-D3(BJ)": 42.7, "ωB97M-V in C-PCM": 26.9}, "energy_without_thermal_terms_by_ωB97M-V_kJ_per_mol": -26.1, "centre": "Si2", "centre's_charge": 1.29, "centre's_neighbours": [{"atoms": "Si2–Sb3", "group": "SbH₂, which leaves", "length_ang": 3.42, "bond_order": 0.23, "charge": -0.5}, {"atoms": "Si2–O1", "group": "OH", "length_ang": 1.669, "bond_order": 0.72, "charge": -0.93, "hydrogen_bonds_accepted": 0, "angle_from_the_leaving_atom": 168}, {"atoms": "Si2–O5", "group": "O(O)", "length_ang": 1.71, "bond_order": 0.63, "charge": -0.56, "hydrogen_bonds_accepted": 1, "angle_from_the_leaving_atom": 75}, {"atoms": "Si2–H11", "group": "H", "length_ang": 1.47, "bond_order": 0.89, "charge": -0.18, "angle_from_the_leaving_atom": 69}, {"atoms": "Si2–H12", "group": "H", "length_ang": 1.474, "bond_order": 0.86, "charge": -0.21, "angle_from_the_leaving_atom": 83}], "other_changing_bonds": [{"atoms": "Sb3–O5", "length_ang": 3.401, "bond_order": 0}, {"atoms": "O4–O5", "length_ang": 1.48, "bond_order": 0.97}, {"atoms": "O4–H10", "length_ang": 2.396, "bond_order": 0}], "other_imaginary_modes_counted_as_real_per_cm": ["22i"]}, {"point": "the products' complex", "molecules": "SbSiH₈NO₂ + 4 H₂O", "free_energy_at_25_C_kJ_per_mol": {"ωB97M-V": -414.9, "PBE0-D3(BJ)": -396.4, "r²SCAN-D4": -408.1, "LC-ωPBE-D3(BJ)": -410.8, "ωB97M-V in C-PCM": -407.5}, "energy_without_thermal_terms_by_ωB97M-V_kJ_per_mol": -475.0, "centre": "Si2", "centre's_charge": 1.34, "centre's_neighbours": [{"atoms": "Si2–Sb3", "group": "SbH₂(N)(O), which leaves", "length_ang": 3.462, "bond_order": 0, "charge": 0.77}, {"atoms": "Si2–O1", "group": "OH", "length_ang": 1.663, "bond_order": 0.72, "charge": -0.92, "hydrogen_bonds_accepted": 1}, {"atoms": "Si2–O5", "group": "O(Sb)", "length_ang": 1.618, "bond_order": 0.86, "charge": -1.04, "hydrogen_bonds_accepted": 1}, {"atoms": "Si2–H11", "group": "H", "length_ang": 1.486, "bond_order": 0.86, "charge": -0.22}, {"atoms": "Si2–H12", "group": "H", "length_ang": 1.488, "bond_order": 0.86, "charge": -0.22}]}], "barrier": {"at_25_C_kJ_per_mol": {"ωB97M-V": 48.4, "PBE0-D3(BJ)": 52.3, "r²SCAN-D4": 42.1, "LC-ωPBE-D3(BJ)": 50.5, "ωB97M-V in C-PCM": 58.6}, "range_over_the_methods_kJ_per_mol": 16.5, "that_range_as_percent_of_ωB97M-V's_barrier": 34, "by_ωB97M-V_it_runs": "from the separate reactants to saddle 1", "its_parts_by_ωB97M-V_kJ_per_mol": {"energy_in_a_vacuum": 24.5, "the_continuum": -40.1, "zero_point_energy": 12.6, "thermal_enthalpy": 0.0, "minus_T_times_entropy": 51.5}, "the_same_rise_by_the_structures'_B3LYP-D4_kJ_per_mol": 57.7}, "rates": [{"celsius": 25, "barrier_by_ωB97M-V_kJ_per_mol": 48.4, "log10_of_the_rate_per_second_with_1_mol_per_L_of_etchant_with_its_parts_together": {"ωB97M-V": 4.3, "PBE0-D3(BJ)": 3.6, "r²SCAN-D4": 5.4, "LC-ωPBE-D3(BJ)": 3.9, "ωB97M-V in C-PCM": 2.5}}, {"celsius": 80, "barrier_by_ωB97M-V_kJ_per_mol": 58.2, "log10_of_the_rate_per_second_with_1_mol_per_L_of_etchant_with_its_parts_together": {"ωB97M-V": 4.3, "PBE0-D3(BJ)": 3.7, "r²SCAN-D4": 5.2, "LC-ωPBE-D3(BJ)": 3.9, "ωB97M-V in C-PCM": 2.7}}], "another_path": {"mechanism": "oxidation in several steps", "points": ["the reactants' complex", "saddle 1", "intermediate 1", {"point": "saddle 4", "what": "Between the two ends of its descents, Sb3–O4 forms, Si2–Sb3 breaks, O4–O5 breaks and H18 moves from N6 to O5.", "unstable_mode_per_cm": "449i", "that_mode_mostly_changes": ["O4–O5", "Sb3–O4"], "free_energy_at_25_C_kJ_per_mol": {"ωB97M-V": 56.4, "PBE0-D3(BJ)": 47.9, "r²SCAN-D4": 15.7, "LC-ωPBE-D3(BJ)": 76.1, "ωB97M-V in C-PCM": 54.3}, "energy_without_thermal_terms_by_ωB97M-V_kJ_per_mol": -8.0, "centre": "Si2", "centre's_charge": 1.05, "centre's_neighbours": [{"atoms": "Si2–Sb3", "group": "SbH₂, which leaves", "length_ang": 2.759, "bond_order": 0.68, "charge": 0.04}, {"atoms": "Si2–O1", "group": "OH", "length_ang": 1.711, "bond_order": 0.65, "charge": -0.89, "hydrogen_bonds_accepted": 1, "angle_from_the_leaving_atom": 129}, {"atoms": "Si2–O4", "group": "O(O)", "length_ang": 1.754, "bond_order": 0.54, "charge": -0.59, "hydrogen_bonds_accepted": 1, "angle_from_the_leaving_atom": 75}, {"atoms": "Si2–H11", "group": "H", "length_ang": 1.493, "bond_order": 0.85, "charge": -0.23, "angle_from_the_leaving_atom": 118}, {"atoms": "Si2–H12", "group": "H", "length_ang": 1.527, "bond_order": 0.79, "charge": -0.26, "angle_from_the_leaving_atom": 83}], "other_changing_bonds": [{"atoms": "Sb3–O4", "length_ang": 2.852, "bond_order": 0.14}, {"atoms": "O4–O5", "length_ang": 1.618, "bond_order": 0.83}]}, "the products' complex"], "barrier_at_25_C_kJ_per_mol": {"ωB97M-V": 56.4, "PBE0-D3(BJ)": 52.3, "r²SCAN-D4": 42.1, "LC-ωPBE-D3(BJ)": 76.1, "ωB97M-V in C-PCM": 58.6}}, "net_reaction": {"about": "That bond's reaction with the neutral reagent, between separate molecules in the continuum with no explicit water, each at 1 mol/L but for water, which is pure. The path's own products may differ from these, as by taking up water. Against eight measured equilibria, ωB97M-V's net reactions are 28 kJ/mol (109%) too favourable for the four in which HF replaces a borate's OH, and 6 (47%) off on average for the rest.", "smiles": "OO + O[SiH2][SbH2] >> O + O[SiH2][O][SbH2]", "free_energy_at_25_C_kJ_per_mol": {"ωB97M-V": -424.4, "PBE0-D3(BJ)": -401.0, "r²SCAN-D4": -414.3, "LC-ωPBE-D3(BJ)": -417.1, "CCSD(T)": -432.7, "ωB97M-V in C-PCM": -415.2}, "energy_without_thermal_terms_by_ωB97M-V_kJ_per_mol": -439.3}, "starts_in_the_search": 10275, "series": ["SiH₂(OH) bound to a dopant, in which what changes is the group that leaves", "SiH₂(OH)–SbH₂ with each etchant"], "structures_ang": {"the separate cluster": ["O -0.702 0.194 1.533", "Si -0.836 0.371 -0.122", "Sb 1.322 -0.188 -1.454", "H -0.374 -0.653 1.872", "H -1.944 -0.478 -0.640", "H -1.207 1.795 -0.306", "H 2.279 0.631 -0.284", "H 1.463 -1.673 -0.599"], "the reactants' complex": ["O -0.997 0.399 -0.625", "Si -0.891 1.328 -1.946", "Sb 1.627 1.865 -2.414", "O -2.291 -0.165 2.203", "O -2.944 -0.286 0.918", "N 0.804 0.865 1.336", "O 2.691 -0.906 0.076", "O -0.580 -2.259 2.105", "O 0.208 -1.921 -0.491", "H -2.223 0.029 0.272", "H -1.419 0.652 -3.172", "H -1.665 2.600 -1.808", "H 1.233 3.142 -3.498", "H 1.687 2.954 -1.082", "H -1.694 -0.964 2.221", "H -0.296 -2.255 1.156", "H 0.475 0.515 2.240", "H 1.063 1.852 1.428", "H 0.038 0.747 0.601", "H 3.020 -0.424 -0.699", "H 1.879 -1.368 -0.244", "H 1.627 0.311 1.020", "H -0.998 -3.123 2.243", "H -0.058 -2.530 -1.196", "H -0.296 -1.060 -0.645"], "saddle 1": ["O 0.992 -2.239 -1.629", "Si 1.969 -1.517 -0.469", "Sb 2.389 1.067 -0.403", "O -1.121 -1.753 0.113", "O -0.059 -0.758 0.289", "N -1.031 0.526 -2.013", "O -1.257 1.398 1.437", "O 0.423 -1.117 2.999", "O -2.117 2.788 -0.735", "H 0.057 -2.277 -1.352", "H 1.999 -2.226 0.836", "H 3.285 -1.921 -1.090", "H 1.841 1.274 1.209", "H 4.003 0.797 0.132", "H -1.016 -2.335 0.887", "H -0.603 0.060 -1.172", "H -1.507 1.401 -1.693", "H -1.709 -0.104 -2.454", "H -0.296 0.756 -2.690", "H -0.543 1.860 1.901", "H -0.814 0.608 1.025", "H 0.309 -0.940 2.034", "H -0.250 -0.565 3.423", "H -3.083 2.859 -0.708", "H -1.861 2.360 0.123"], "intermediate 1": ["O 0.269 1.032 -0.673", "Si 0.560 1.973 0.725", "Sb 2.667 3.386 -0.555", "O -2.016 1.233 1.343", "O -0.620 1.020 1.694", "N 0.940 -1.781 -0.201", "O -2.087 -0.285 -0.997", "O -0.178 -1.557 2.373", "O -1.293 -2.853 -1.619", "H 0.738 1.353 -1.459", "H 1.567 1.509 1.721", "H -0.184 3.249 0.870", "H 3.562 1.988 -1.036", "H 1.952 3.498 -2.125", "H -2.160 0.613 0.587", "H 1.891 -2.135 -0.341", "H 0.252 -2.329 -0.760", "H 0.876 -0.788 -0.492", "H 0.667 -1.831 0.807", "H -1.227 0.197 -1.074", "H -2.686 0.150 -1.624", "H -0.360 -0.596 2.200", "H 0.384 -1.571 3.162", "H -1.716 -1.981 -1.429", "H -1.797 -3.496 -1.098"], "saddle 2": ["O -0.405 1.035 -0.641", "Si 0.024 1.598 0.861", "Sb 2.750 2.488 -1.494", "O -2.478 1.576 1.607", "O -1.185 0.966 1.875", "N 0.027 -1.933 -0.516", "O -3.037 0.050 -0.538", "O -1.366 -1.833 1.943", "O 2.739 -1.271 -0.118", "H 0.276 1.299 -1.303", "H 1.208 0.954 1.453", "H -0.012 3.066 0.963", "H 3.704 1.041 -1.422", "H 2.346 2.135 -3.141", "H -2.833 0.998 0.872", "H 1.055 -1.799 -0.376", "H -0.151 -2.759 -1.095", "H -0.337 -1.089 -0.979", "H -0.456 -2.023 0.409", "H -2.180 0.333 -0.917", "H -3.711 0.422 -1.128", "H -1.353 -0.855 2.034", "H -0.896 -2.165 2.723", "H 3.407 -1.839 -0.532", "H 2.865 -0.397 -0.540"], "intermediate 2": ["O 1.419 -1.713 3.391", "Si 1.347 -1.005 1.911", "Sb 1.806 -0.706 -2.266", "O -1.011 -0.014 2.125", "O -0.232 -0.941 1.322", "N -1.543 -1.656 -1.115", "O 1.464 2.313 -0.378", "O -1.095 1.979 0.376", "O -2.515 0.897 -1.721", "H 1.263 -1.179 4.186", "H 1.993 -1.916 0.954", "H 1.887 0.366 1.966", "H 2.524 -0.254 -3.776", "H 3.269 -1.492 -1.784", "H -1.083 0.772 1.500", "H -1.153 -1.537 -0.161", "H -2.201 -2.441 -1.142", "H -2.015 -0.760 -1.391", "H -0.751 -1.827 -1.757", "H 2.037 2.228 0.400", "H 1.670 1.504 -0.922", "H -0.149 2.144 0.103", "H -1.419 2.822 0.730", "H -2.053 1.363 -0.982", "H -3.460 1.053 -1.568"], "saddle 3": ["O 1.313 -1.253 3.277", "Si 1.616 -1.094 1.643", "Sb 2.166 -1.467 -1.712", "O -0.899 -0.374 1.875", "O 0.074 -0.947 0.919", "N -1.592 -1.486 -1.271", "O 1.307 2.092 -0.613", "O -1.139 1.935 0.529", "O -2.709 1.069 -1.552", "H 0.678 -0.628 3.660", "H 2.301 -2.363 1.354", "H 2.408 0.134 1.449", "H 1.965 -0.018 -2.644", "H 3.835 -1.084 -1.457", "H -1.043 0.519 1.449", "H -0.893 -1.368 -0.505", "H -2.280 -2.197 -1.004", "H -2.074 -0.567 -1.435", "H -1.112 -1.788 -2.126", "H 1.980 2.282 0.060", "H 1.531 1.190 -0.928", "H -0.234 2.050 0.130", "H -1.325 2.753 1.015", "H -2.227 1.477 -0.791", "H -3.648 1.133 -1.322"], "the products' complex": ["O -0.955 1.305 1.881", "Si -1.556 1.758 0.398", "Sb -0.961 -1.456 -0.744", "O 0.966 1.622 -2.253", "O -1.079 0.769 -0.790", "N -0.214 -3.764 -1.160", "O 2.631 2.267 -0.196", "O -2.071 -1.007 2.959", "O 1.665 0.714 1.826", "H 0.026 1.120 1.911", "H -3.028 1.755 0.599", "H -1.100 3.138 0.079", "H 0.691 -1.269 -0.319", "H -0.641 -1.318 -2.421", "H 1.301 0.851 -2.735", "H 0.178 1.282 -1.738", "H -0.929 -4.291 -1.669", "H -0.046 -4.256 -0.278", "H 0.650 -3.812 -1.707", "H 2.049 2.065 -0.975", "H 2.494 3.210 -0.017", "H -2.104 -1.602 2.193", "H -1.677 -0.180 2.598", "H 1.665 -0.182 1.454", "H 2.042 1.281 1.104"], "saddle 4": ["O -2.807 0.788 -0.410", "Si -1.740 0.343 -1.671", "Sb 0.562 1.594 -2.535", "O -0.482 -0.193 -0.572", "O -0.932 -1.312 0.506", "N 1.697 -2.159 0.393", "O 3.197 0.165 0.937", "O -2.272 0.462 2.207", "O 0.844 1.528 1.119", "H -3.576 1.298 -0.705", "H -2.077 -0.987 -2.260", "H -2.399 1.260 -2.699", "H 1.805 0.430 -2.272", "H 0.208 0.907 -4.078", "H 0.312 0.945 0.523", "H -1.259 -0.735 1.236", "H 1.935 -2.951 0.998", "H 0.691 -1.882 0.536", "H 1.835 -2.435 -0.584", "H 3.651 0.162 1.792", "H 2.319 -1.344 0.614", "H -2.543 0.727 1.292", "H -1.809 1.233 2.568", "H 2.396 0.735 1.069", "H 0.444 1.420 1.995"]}, "run_times": ["search by a learned potential (OrbMol-v2) plus a model of solvation, 2 runs (25 atoms): 375 to 799 s each on 32 vCPUs (AMD EPYC).", "convergence of saddles, with the descents to their ends, by B3LYP-D4 in C-PCM water, in PySCF, 5 runs (25 atoms): 541 to 1,225 s each on 8 vCPUs (AMD EPYC, Intel Xeon).", "relaxation of the lowest candidates by B3LYP-D4 in C-PCM water, in PySCF, 5 runs (25 atoms): 203 to 1,582 s each on 8 vCPUs (AMD EPYC, Intel Xeon).", "vibrations by B3LYP-D4 in C-PCM water, in PySCF, 11 runs (17 to 25 atoms): 131 to 1,364 s each on 16 vCPUs (AMD EPYC, Intel Xeon).", "def2-TZVPD single points in PySCF, in four functionals in SMD water, and in ωB97M-V also in C-PCM and a vacuum, 16 runs (3 to 25 atoms): 18 to 1,096 s each on 4 vCPUs (AMD EPYC, Intel Xeon).", "search by a learned potential (OrbMol-v2) plus a model of solvation, 4 runs (3 to 9 atoms): 10 to 190 s each on 4 vCPUs (AMD EPYC).", "relaxation of the lowest candidates by B3LYP-D4 in C-PCM water, in PySCF, 9 runs (3 to 17 atoms): 17 to 203 s each on 4 vCPUs (AMD EPYC).", "vibrations by B3LYP-D4 in C-PCM water, in PySCF, 4 runs (3 to 9 atoms): 7 to 104 s each on 4 vCPUs (AMD EPYC).", "search by a learned potential (OrbMol-v2) plus a model of solvation, 2 runs (17 atoms): 282 to 508 s each on 16 vCPUs (AMD EPYC)."]}